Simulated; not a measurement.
{"film": "amorphous InGaZnO₄ of low density (4.75 g/cm³)", "defect": "one added H", "method": "Plane-wave PAW DFT in VASP 6.6.1, with the potentials In_d, Ga_d_GW, Zn, O and H, at 450 eV, in a periodic amorphous cell of about 72 metal atoms, made self-consistent at the one k-point (¼, ¼, ¼). Each run begins with a rough one in PBEsol, which in a charged cell gives a BRMIX warning, as it starts from neutral atoms. Every run is a single point at a structure that r²SCAN relaxed in our DFT code, in a cell that a learned potential had quenched. A defect's structure is a minimum from a search about one site. It needn't be the lowest there, nor its charge the stable one. The cell has one defect for about 100 O, and a uniform background cancels any charge. Its O are matched to the perfect film's by the least movement, which also names any vacant site, and a distance from the defect is from the nearest of that site and its H. r²SCAN and LAK are meta-GGAs, and HSE06 is a screened hybrid. A shift is a core electron's binding energy, as XPS sees it, less its element's mean in the perfect cell. An initial-state shift has no hole, and is that of the depth of r²SCAN's 1s level, for the metals too. A shift with the hole comes from the cost in total energy of taking an electron from one atom's O 1s, In 3d, Ga 2p or Zn 2p shell and out of the cell, while the valence electrons relax, without spin, and the atoms and the other core electrons are held. That cost less the 1s level's depth is set against its mean over eight O, or two atoms of that metal, drawn at random from the perfect cell, and the difference is added to the initial-state shift. A defect's cell is aligned with the perfect one on the levels of the half of the atoms that lie furthest from the defect. The atoms described are any hydroxyl's O, the nearest metal to any H on metal and, where electrons are trapped, the nearby metal or pair of metals whose spheres gain most s electrons in r²SCAN. Beside an H, those must also match the metals that hold the electrons in our DFT code. If that leaves no O or no metal, the most changed one is added, which is that within 4 Å whose 1s level the defect moves most, up or down. In, Ga and Zn count as bonded to O within 2.65, 2.35 and 2.5 Å, and to H within 2.45, 2.2 and 2.25, and H to O within 1.3.", "film's_making": "The film is modelled by 8 cubic, periodic and stoichiometric cells of 168 atoms, with no surface and no hydrogen of their own. A learned potential cooled each from a melt, at 10 K/ps from 1,900 to 700 K, in a swollen box that it then released, which left it less dense, with wider voids. r²SCAN relaxed the cells to zero pressure, though a cube keeps a shear stress of about 1 GPa, and aged them: it put a vacancy (neutral, and +2) or a proton at each O, or a hydride beside each metal atom, relaxed, undid that and relaxed again, and kept any form that was over 0.04 eV lower with no O–O or metal–metal bond. A wider search can still find lower ones. A sputtered or ALD film isn't made so, and its structure may differ.", "known_errors": "An initial-state shift can have the wrong sign beside a defect: in our first 450 or so defects, r²SCAN's hole added 0.4 to 1.0 eV at a hydroxyl, and took 0.3 to 1.0 eV from a metal with trapped electrons, 0.2 ± 0.1 from a hydride's metal and 0.1 ± 0.2 from an O beside a vacancy. Beside a charged defect that was alone, with no free carriers, the shifts would be roughly 0.2 eV higher for each positive charge and lower for each negative one, which can be 100% of them, and that isn't added. The few drawn atoms leave the zero of the shifts with a hole unsure by about 0.04 eV, or 8% of a shift of 0.5 eV. In five defects' cells, a cutoff of 600 eV or four k-points moved r²SCAN's shifts by at most 0.01 eV, or 2% of their mean size. Between gases, such shifts were within about 5% of those of PySCF with all electrons, though each metal had only two or three gases. No larger cell was tried, and no second code has repeated a film.", "lab_check": "Against hydroxyls' measured O 1s shifts in eight crystalline hydroxides and oxyhydroxides, r²SCAN's were 14% (0.16 eV) off on average, mostly too small, which passes our bar of 25%. LAK's and HSE06's were 12% off. In amorphous InGaZnO₄, ZnGa₂O₄ and ZnAl₂O₄, seven separations of O 1s from a metal's line, less the same in that metal's own oxide, were 92% (0.23 eV) off in r²SCAN, which misses that bar, though the sources themselves scatter by 0.1 to 0.3 eV. The shifts of metal–metal bonds in GaSe and InSe had the right sign and were 33% too small, but are too few for a test. No shift at a vacancy or a hydride was checked.", "series": "XPS shifts: added H atoms in amorphous InGaZnO₄ of low density (4.75 g/cm³)", "cell": {"name": "cell 7, site 148", "atoms_with_no_defect": "In24 Ga24 Zn24 O96", "side_Å": 13.74, "film's_density_g/cm³": 4.75}, "charge": "+1", "hydrogen_is": "a hydroxyl", "atoms_within_4_Å_of_the_defect_or_described_below,_by_their_numbers_in_this_cell,_xyz_in_Å": "H 168: 0.00 0.00 0.00; O 123: -0.15 -0.93 -0.22; Ga 44: 1.05 -1.67 -1.45; In 1: -1.71 -1.83 1.07; O 90: -2.94 -0.21 0.86; O 72: -1.21 -0.53 2.81; O 86: 1.70 -0.88 2.50; O 148: 2.72 -0.95 -1.33; Ga 25: 0.41 0.18 3.25; O 125: 0.15 -1.38 -3.06; Zn 48: 1.37 -2.65 1.89; O 99: 0.75 1.96 2.98; O 163: 1.01 -3.45 -0.91; Ga 37: -2.69 0.61 2.50; In 21: -1.89 -0.85 -3.24; O 144: -0.43 -3.28 1.97; O 75: -3.27 -1.24 -1.73", "atoms": [{"line": "O 1s of atom 123", "is": "a hydroxyl's O", "neighbours_(and_how_many_O_each_metal_has)": "Ga at 1.87 Å (4 O), In at 2.21 Å (6 O); H at 0.964 Å", "from_the_defect_Å": 0.96, "in_the_perfect_film": "Ga at 1.84 Å (4 O), In at 2.11 Å (6 O), In at 2.20 Å (5 O)", "moved_from_there_Å": 0.64, "initial-state_shift_in_r²SCAN_eV": 1.28, "of_which_the_change_from_the_perfect_film_eV": 1.44, "shift_with_the_hole_eV": {"r²SCAN": 2.3, "LAK": 2.44, "HSE06": 2.34}}, {"line": "In 3d of atom 21", "is": "the most changed metal within 4 Å", "neighbours": "O at 1.99, 2.05, 2.09 and 2.11 Å; nearest metal In at 3.21 Å", "from_the_defect_Å": 3.85, "in_the_perfect_film": "O at 2.03, 2.12, 2.13, 2.14 and 2.20 Å; nearest metal Ga at 3.02 Å", "moved_from_there_Å": 0.7, "initial-state_shift_in_r²SCAN_eV": 0.16, "of_which_the_change_from_the_perfect_film_eV": 0.55, "shift_with_the_hole_eV": {"r²SCAN": 0.2, "LAK": 0.21, "HSE06": 0.22}}], "other_atoms_within_4_Å": {"columns": "the atom (and its neighbours), its distance from the defect in Å, its initial-state shift in r²SCAN, and the change in that from the perfect film, in eV", "rows": ["Ga 44 (4 O) 2.45 0.56 0.46", "In 1 (6 O) 2.72 -0.10 0.10", "O 90 (InGa2) 3.07 -0.21 0.04", "O 72 (InGa2) 3.10 -0.09 0.04", "O 86 (Ga2Zn) 3.15 0.19 -0.05", "O 148 (InGaZn) 3.18 0.24 0.12", "Ga 25 (4 O) 3.28 -0.25 0.01", "O 125 (InGa2) 3.36 0.93 0.82", "Zn 48 (4 O) 3.54 0.01 -0.05", "O 99 (GaZn2) 3.64 -0.04 0.02", "O 163 (Ga2Zn) 3.71 0.62 0.15", "Ga 37 (4 O) 3.72 -0.68 0.01", "O 144 (In2Zn2) 3.85 0.27 0.02", "O 75 (In2Ga) 3.90 -0.06 0.32"]}, "initial-state_shifts_in_r²SCAN_of_the_cell's_95_O_other_than_a_hydroxyl's": {"mean_change_from_the_perfect_film_of_the_9_within_4_Å_eV": 0.16, "greatest_eV": {"here": 0.93, "at_the_same_sites_in_the_perfect_film": 0.76}, "number_over_+0.8_eV": {"here": 2, "at_the_same_sites_in_the_perfect_film": 0}}, "rough_addition_to_the_shifts_beside_the_defect_if_it_were_alone,_with_no_background_or_free_carriers,_as_a_point_charge_in_the_film's_calculated_static_permittivity_eV": 0.3, "mean_seconds_for_one_hole_on_16_vCPUs,_with_the_last_two_starting_from_r²SCAN's_orbitals": {"the start in PBEsol": 354, "r²SCAN": 556, "LAK": 609, "HSE06": 2948}, "run_times": ["r²SCAN ground state, with core levels and field gradients, in VASP, 2 runs (168 to 169 atoms): 765 to 931 s each on 16 vCPUs (AMD EPYC).", "single points with a core hole in r²SCAN, then LAK, then HSE06, in VASP, 2 runs (169 atoms): 3,963 to 4,976 s each on 16 vCPUs (AMD EPYC, Intel Xeon).", "LAK ground state, with core levels and field gradients, in VASP (169 atoms): 1,313 s on 16 vCPUs (Intel Xeon).", "HSE06 ground state, with core levels and field gradients, in VASP (169 atoms): 3,392 s on 16 vCPUs (AMD EPYC)."]}